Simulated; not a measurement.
{"formula": "Ho5Au2Sb", "space_group": "I4/mcm", "property": "optical response and colour of a metal", "method": {"name": "r²SCAN", "program": "our DFT code", "known_error": "In our tests on 21 metals, its reflectance near 633 nm missed the measured one by 4 percentage points in the median, but by 19 to 28 in copper, TiN and AuAl₂, and in an earlier test by 38 in VN."}, "notes": ["The spectrum is that of independent particles, without local fields or spin–orbit coupling. The free electrons' damping isn't calculated, but taken as 0.1 eV. The transitions between bands are smeared by 0.1 eV, and their lifetimes, which would smooth peaks and dips, are left out.", "A reflectance is a flat surface's at normal incidence, and the colour is that of its mirror reflection in daylight. They and ε are means over polarisations. The film is free-standing and has that mean ε, and the sunlight is AM1.5G. The sphere is far smaller than the wavelength, and a value for a range is a mean over photon energy.", "r²SCAN puts the filled d bands of Au too high, so any transitions from them begin too low, in a true metal by some tenths of an eV. The 4f electrons of Ho are held in the core, so every transition from or to them is missing.", "The lowest plasmon is taken as the first energy at which ε₁ rises through zero with an ε₂ under 2, or under 5 if that zero is sharp. The strongest peak of energy loss can lie far higher. Over 8 eV ε₁ often grazes zero, so the plasmon can be many eV wide, and another zero could have counted. Its energy hasn't been tested against measurement.", "The remaining notes are on the crystal's structure and ground state.", "Ho is calculated as trivalent, with its 4f electrons held in the core, so their moment and levels are left out. Its PAW file is pslibrary's, regenerated with an added f projector that was set by agreement with VASP.", "The ground state's values with spin–orbit coupling are our DFT code's without it, plus the changes that VASP finds in r²SCAN, since our DFT code can't add it with our PAW files that hold 4f electrons in the core."], "values": {"unscreened_plasma_energy_of_free_electrons_eV": 2.29, "least_unscreened_plasma_energy_over_polarisations_eV": 2.08, "polarisation_of_plasmon_and_onset": "along c", "lowest_plasmon_eV": 13.68, "interband_onset_eV": null, "reflectance_percent": {"450 nm": 41, "550 nm": 46, "633 nm": 53, "650 nm": 54}, "permittivity_at_633_nm": {"ε1": -3.5, "ε2": 14}, "interband_ε2": {"0.5 eV": 53, "0.75 eV": 42, "1 eV": 38, "1.25 eV": 30, "1.5 eV": 20, "2 eV": 13, "3 eV": 7.5, "5 eV": 7.4}, "plasmonic_quality_−ε1/ε2_at_633_nm": 0.26, "colour_CIELAB": {"L*": 74, "a*": 3, "b*": 7, "C*": 8}, "sunlight_absorbed_by_an_opaque_piece_percent": 46, "daylight_through_a_10_nm_film_percent": 37, "width_of_hyperbolic_range_eV": 0.0, "absorption_of_a_small_sphere_in_water_um2_per_um3": {"400 to 700 nm": 24, "700 to 1350 nm": 6.1}, "mean_interband_ε2_from_800_to_2500_nm": 35}, "structure": {"cell": {"a": 8.001, "c": 12.876}, "sites": [["Ho", "4c", 0, 0, 0], ["Ho", "16l", 0.1553, 0.6553, 0.142], ["Au", "8h", 0.3627, 0.8627, 0], ["Sb", "4a", 0, 0, 0.25]], "relaxed_in": "r²SCAN", "starting_structure": "a calculated one from the Materials Project"}, "ground_state": {"method": "r²SCAN", "program": "our DFT code", "energy_above_hull_meV_per_atom": 10, "magnetic_order_without_4f_moments": "none"}, "notes_on_the_results": {"notes": ["The free electrons' plasma energy is 2.29 eV (2.1 across c and 2.7 along c). The plasmon is given for light polarised along c, where the crystal conducts best. That polarisation's ε₁ first rises through zero at 3.09 eV, but with an ε₂ of 5.6 that is too damped to count as a plasmon. The lowest zero that is sharp, or has little loss, is the plasmon at 13.68 eV.", "Up to 8 eV, the mean ε₂ of the transitions between bands has a local peak of 8.5 at 6.1 eV. For light polarised along c, the ε₂ of the transitions between bands is already over 1 at 0.3 eV, the lowest energy that is looked at, so no onset is given. A clear window, in which it stays under 1 just above the plasmon, is looked for only where the plasmon lies under 5 eV.", "At 633 nm, depending on the polarisation, it reflects 52% across c and 56% along c, a contrast of 4 points.", "The absorption of a small sphere of it in water has no strong, clear peak between 0.5 and 5 eV, but rises to 58 μm² per μm³ by 5 eV. The sphere's plasmon needs ε₁ near −3.5 and a small ε₂.", "From 2.29 eV to 3.08 eV, ε₁ is negative for one polarisation and positive for another, and that is the widest of several such stretches. But to count as hyperbolic it has to be larger in size than ε₂ in both, and no such range is 0.05 eV wide. Within that stretch it comes nearest at 2.72 eV, where ε is 2.0 + 8.9i across c and −3.9 + 8.0i along c."]}, "run_times": {"this_property": ["Our DFT code, r²SCAN single point with independent-particle optics (16 atoms, 144 k-points, 36-point k-mesh for the optics, 273 bands, k·p interpolation between the k-points): 2.8 min on 4 vCPUs (AMD EPYC)."]}}